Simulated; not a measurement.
{"material": "amorphous SiO₂/largely crystalline HfO₂ with an oxide layer of Na", "family": "dipole layers between amorphous silica and largely crystalline hafnia", "design": {"dopant": "Na", "codopant": null, "share": 50}, "added_cations_1e14_per_cm2": {"Na": 7.26}, "method": "Learned potentials made this structure. NEP89 quenched the two films, and PET-MAD relaxed them, and then, with every mass set to 25 u, melted the middle of the stack at 5000 K, held it at 3200 K for 4.5 ps, cooled it to 1400 K in 9 ps and then to 100 K, and relaxed it. r²SCAN at 500 eV (PAW, Γ point, dipole correction) then relaxed it for up to 12 steps, towards 0.12 eV/Å. Atoms tagged 0 stayed where the potentials put them, and those tagged 2 moved as one body. The undoped stacks' and crystalline oxides' values were calculated beforehand in the DFT code, with the same PAW files. A threshold shift is the vacuum step of a blank, which is the same stack with a layer of HfO₂, less this stack's.", "check_against_measurements": "This method missed its check: for six elements, differences between mean shifts were 0.32 V off, where 0.25 was allowed and predicting no change gives 0.44. That supports a large change's direction, and not its size. The other quantities are unchecked. No measured shift was compared for Na.", "limits": "There is no silicon channel, gate metal or fixed charge, and the layer was put at the interface by hand. The potentials have no explicit long-range electrostatics. PET-MAD's energies favour large dipoles more than r²SCAN's do, so it probably exaggerates differences between layers. The slab's free faces can set its gap. The melt's height is fixed by an assumed volume for each oxide, which the added thickness mostly repeats.", "note": "This is one small glass. Its step scatters from glass to glass by 0.6 to 1.2 V, depending on the layer, so only the mean of many is a prediction. A state's shares are as the DFT code divides it among the atoms, and another division would give other shares.", "zero_of_the_shifts": "The blank only adds HfO₂ to HfO₂, which should shift nothing, yet its vacuum step lies 0.26 ± 0.05 V from that of the stack with no layer, for an unknown cause. So the zero of these shifts is unsure by about that much, and those from the blank were mostly more negative than the measured ones.", "threshold_shift_of_all_cells_V": {"mean": -1.595, "standard_error": 0.097, "cells": 127, "mean_from_the_stack_with_no_layer": -1.33}, "r2SCAN": {"vacuum_step_hafnia_less_silica_eV": -0.845, "slab_gap_eV": 4.156, "highest_filled_state_shares": {"Si": 0.02, "O": 0.92, "Hf": 0.03, "Na": 0.02}, "lowest_empty_state_shares": {"Si": 0.01, "O": 0.42, "Hf": 0.54, "Na": 0.03}, "threshold_shift_V": -0.772, "largest_force_left_eV_per_angstrom": 0.079, "dopants": {"Na": {"effective_coordination_number": 3.78, "oxygen_bond_angstrom": 2.346, "share_of_its_oxygens_on_Si": 0.46, "share_of_its_oxygens_on_Hf": 0.71}}, "Si_O_Si_bridges": 44, "oxygens_on_one_Si": 8, "O_O_bonds": 0}, "structure_from_the_learned_potentials": {"cell_angstrom": [10.5, 10.5, 28.0], "elements": "Si O Si O O O O O O Si O O O O Si Si O Si O Si O O O O Si O Si Si O O Si O O Si Si Si O O O Si O Si O O O Si Si Si Si O O O O O O O O O O O Si Si O O Si O O Si O O O O Hf O O O O O O O O O O O Hf Hf Hf O Hf O O O O O Hf Hf O O Hf O Hf O O O Hf O O O O Hf Hf O O Hf O O O O Hf Hf O O Hf Hf O O Hf O O Hf O O O Hf Hf O O O Hf O Hf O Hf O Na O Na Na Na Na Na O O Na Na O", "tags": "111010101100101011100001100001100000100110101101111001101110001000011100111121222112111212221112212122221211222122212111211211122111122112212222111111111111", "positions_angstrom": [[4.747, 9.748, 11.5], [8.679, 9.745, 12.602], [0.912, 7.414, 13.621], [9.895, 1.526, 6.233], [3.488, 2.719, 12.837], [2.95, 8.216, 5.511], [3.903, 10.129, 14.938], [3.954, 6.67, 8.936], [10.163, 1.129, 10.257], [9.101, 9.346, 14.157], [7.539, 0.433, 5.464], [5.524, 9.154, 5.436], [1.166, 7.547, 11.986], [8.316, 4.594, 7.876], [7.516, 9.353, 11.549], [4.426, 3.384, 8.759], [3.875, 8.94, 12.6], [7.182, 4.672, 8.977], [1.962, 2.137, 10.666], [0.412, 2.685, 6.776], [1.203, 8.597, 7.422], [1.874, 0.763, 8.4], [1.94, 2.366, 6.36], [7.368, 6.131, 9.658], [7.273, 6.195, 11.288], [10.326, 4.081, 6.211], [7.068, 9.426, 5.906], [8.041, 10.284, 8.506], [0.317, 2.795, 8.405], [5.036, 8.811, 10.208], [2.946, 9.686, 13.718], [9.375, 7.399, 7.456], [2.1, 6.208, 7.005], [9.219, 7.242, 5.839], [4.06, 9.236, 6.165], [2.875, 1.327, 7.21], [9.057, 0.515, 16.942], [3.12, 4.274, 8.43], [8.546, 5.795, 5.514], [6.01, 3.704, 11.269], [6.194, 10.073, 12.139], [1.636, 7.568, 6.232], [7.27, 7.747, 11.704], [5.764, 4.244, 8.405], [7.321, 3.597, 10.223], [2.966, 1.606, 11.86], [8.265, 1.59, 6.341], [3.949, 8.27, 9.152], [1.329, 7.546, 10.408], [4.733, 3.172, 10.38], [7.739, 9.916, 10.05], [0.289, 7.352, 5.306], [3.415, 0.221, 6.166], [8.436, 5.368, 12.056], [2.517, 8.55, 9.898], [9.588, 9.929, 8.17], [5.867, 5.337, 11.592], [4.039, 0.626, 11.099], [10.028, 0.129, 14.552], [7.849, 1.303, 7.92], [10.303, 8.498, 8.22], [2.657, 5.803, 8.48], [1.588, 6.078, 9.694], [7.112, 9.356, 7.538], [8.732, 4.411, 6.332], [4.313, 8.902, 7.717], [8.168, 8.371, 5.304], [0.924, 1.605, 9.46], [9.911, 7.955, 14.029], [10.445, 8.082, 9.769], [4.19, 2.051, 7.856], [7.878, 3.098, 5.84], [4.109, 10.212, 16.967], [2.574, 6.309, 16.839], [0.665, 0.896, 19.057], [0.343, 8.081, 17.853], [0.651, 4.308, 22.694], [4.181, 6.244, 19.004], [4.152, 4.308, 22.695], [0.652, 9.557, 22.695], [9.404, 1.899, 20.685], [2.973, 9.009, 17.976], [5.613, 8.747, 17.255], [7.652, 9.556, 22.694], [9.393, 1.75, 18.519], [3.965, 4.871, 17.033], [7.434, 9.8, 17.147], [4.154, 9.556, 22.695], [8.074, 4.081, 13.602], [5.903, 9.874, 20.875], [5.901, 1.901, 20.685], [9.404, 9.873, 20.874], [7.636, 0.589, 19.028], [2.22, 0.472, 12.934], [9.491, 1.925, 15.43], [2.402, 8.406, 22.266], [4.149, 7.116, 22.632], [7.758, 2.901, 15.475], [9.403, 3.157, 22.267], [10.471, 2.671, 16.961], [4.153, 5.741, 21.164], [7.655, 4.307, 22.695], [7.655, 7.115, 22.635], [4.154, 1.867, 22.642], [9.453, 6.842, 18.492], [2.402, 4.626, 20.876], [4.2, 0.98, 18.907], [1.219, 5.962, 14.089], [9.403, 4.621, 20.872], [5.903, 3.156, 22.268], [9.403, 8.406, 22.266], [0.652, 5.879, 19.117], [0.653, 7.115, 22.639], [4.154, 0.494, 21.169], [2.397, 7.152, 20.681], [9.771, 2.999, 13.744], [0.653, 1.866, 22.641], [1.844, 8.643, 14.262], [5.986, 7.151, 18.537], [2.142, 7.264, 18.461], [2.404, 1.904, 20.687], [2.699, 3.715, 18.079], [7.41, 4.625, 16.86], [2.403, 3.158, 22.27], [5.861, 6.032, 16.875], [5.568, 3.62, 17.615], [2.365, 1.903, 18.506], [5.904, 4.624, 20.877], [5.904, 7.15, 20.683], [6.102, 2.02, 18.558], [7.502, 5.831, 19.012], [7.396, 5.336, 14.878], [3.849, 4.074, 15.325], [7.654, 0.491, 21.168], [0.652, 5.743, 21.165], [7.923, 3.091, 18.291], [7.894, 8.276, 18.311], [7.653, 1.865, 22.637], [0.654, 0.494, 21.168], [7.868, 9.18, 15.215], [7.655, 5.741, 21.166], [9.406, 7.149, 20.683], [5.903, 8.406, 22.265], [2.404, 9.878, 20.878], [9.564, 3.402, 10.439], [2.55, 1.025, 16.754], [0.87, 9.793, 16.603], [3.069, 4.904, 13.39], [10.462, 0.748, 12.353], [0.72, 5.164, 16.132], [6.376, 7.341, 15.007], [5.972, 0.792, 16.936], [6.553, 3.06, 12.647], [5.265, 2.475, 14.46], [2.5, 2.316, 14.881], [9.142, 5.591, 16.989]]}, "structure_after_r2SCAN": {"cell_angstrom": [10.5, 10.5, 28.0], "elements": "Si O Si O O O O O O Si O O O O Si Si O Si O Si O O O O Si O Si Si O O Si O O Si Si Si O O O Si O Si O O O Si Si Si Si O O O O O O O O O O O Si Si O O Si O O Si O O O O Hf O O O O O O O O O O O Hf Hf Hf O Hf O O O O O Hf Hf O O Hf O Hf O O O Hf O O O O Hf Hf O O Hf O O O O Hf Hf O O Hf Hf O O Hf O O Hf O O O Hf Hf O O O Hf O Hf O Hf O Na O Na Na Na Na Na O O Na Na O", "tags": "111010101100101011100001100001100000100110101101111001101110001000011100111121222112111212221112212122221211222122212111211211122111122112212222111111111111", "positions_angstrom": [[4.69, 9.76, 11.482], [8.622, 9.811, 12.557], [0.795, 7.404, 13.601], [9.895, 1.526, 6.233], [3.411, 2.698, 12.799], [2.95, 8.216, 5.511], [3.75, 10.201, 14.858], [3.954, 6.67, 8.936], [10.13, 1.115, 10.22], [9.026, 9.412, 14.111], [7.539, 0.433, 5.464], [5.524, 9.154, 5.436], [1.121, 7.495, 11.972], [8.316, 4.594, 7.876], [7.453, 9.395, 11.53], [4.426, 3.384, 8.759], [3.812, 8.944, 12.569], [7.178, 4.69, 8.969], [1.913, 2.17, 10.636], [0.412, 2.685, 6.776], [1.203, 8.597, 7.422], [1.874, 0.763, 8.4], [1.94, 2.366, 6.36], [7.337, 6.169, 9.612], [7.235, 6.246, 11.241], [10.326, 4.081, 6.211], [7.068, 9.426, 5.906], [8.041, 10.284, 8.506], [0.317, 2.795, 8.405], [5.01, 8.822, 10.2], [2.829, 9.686, 13.648], [9.375, 7.399, 7.456], [2.1, 6.208, 7.005], [9.219, 7.242, 5.839], [4.06, 9.236, 6.165], [2.875, 1.327, 7.21], [8.867, 0.665, 16.821], [3.12, 4.274, 8.43], [8.546, 5.795, 5.514], [5.996, 3.737, 11.241], [6.129, 10.107, 12.125], [1.636, 7.568, 6.232], [7.206, 7.791, 11.68], [5.764, 4.244, 8.405], [7.326, 3.628, 10.219], [2.891, 1.588, 11.82], [8.265, 1.59, 6.341], [3.932, 8.269, 9.148], [1.306, 7.528, 10.401], [4.729, 3.167, 10.371], [7.693, 9.947, 10.038], [0.289, 7.352, 5.306], [3.415, 0.221, 6.166], [8.409, 5.435, 12.0], [2.496, 8.532, 9.891], [9.588, 9.929, 8.17], [5.837, 5.373, 11.537], [3.968, 0.622, 11.051], [9.957, 0.186, 14.517], [7.849, 1.303, 7.92], [10.303, 8.498, 8.22], [2.657, 5.803, 8.48], [1.578, 6.065, 9.685], [7.112, 9.356, 7.538], [8.732, 4.411, 6.332], [4.313, 8.902, 7.717], [8.168, 8.371, 5.304], [0.897, 1.597, 9.443], [9.811, 8.009, 13.978], [10.428, 8.069, 9.761], [4.19, 2.051, 7.856], [7.878, 3.098, 5.84], [3.92, 10.359, 16.877], [2.394, 6.469, 16.685], [0.454, 1.042, 18.915], [0.15, 8.229, 17.715], [0.435, 4.474, 22.543], [3.976, 6.385, 18.861], [3.936, 4.474, 22.543], [0.436, 9.723, 22.544], [9.188, 2.065, 20.534], [2.792, 9.149, 17.878], [5.427, 8.911, 17.135], [7.436, 9.722, 22.543], [9.185, 1.908, 18.393], [3.785, 5.032, 16.86], [7.24, 9.952, 17.023], [3.937, 9.723, 22.543], [8.001, 4.168, 13.552], [5.687, 10.04, 20.724], [5.685, 2.067, 20.534], [9.187, 10.04, 20.723], [7.423, 0.741, 18.878], [2.103, 0.444, 12.829], [9.394, 2.021, 15.329], [2.185, 8.572, 22.114], [3.933, 7.283, 22.481], [7.687, 3.028, 15.387], [9.187, 3.323, 22.116], [10.322, 2.809, 16.864], [3.937, 5.908, 21.013], [7.438, 4.474, 22.544], [7.439, 7.281, 22.484], [3.938, 2.033, 22.49], [9.258, 7.005, 18.344], [2.186, 4.792, 20.725], [3.991, 1.149, 18.755], [1.014, 5.933, 14.066], [9.187, 4.787, 20.721], [5.687, 3.323, 22.117], [9.187, 8.572, 22.114], [0.444, 6.02, 18.963], [0.436, 7.281, 22.487], [3.938, 0.661, 21.018], [2.181, 7.318, 20.53], [9.688, 3.032, 13.613], [0.437, 2.032, 22.489], [1.762, 8.618, 14.203], [5.778, 7.304, 18.387], [1.95, 7.397, 18.314], [2.188, 2.07, 20.535], [2.504, 3.861, 17.889], [7.228, 4.792, 16.751], [2.186, 3.325, 22.118], [5.665, 6.204, 16.722], [5.385, 3.776, 17.451], [2.146, 2.064, 18.353], [5.688, 4.79, 20.725], [5.687, 7.316, 20.532], [5.899, 2.181, 18.405], [7.29, 5.982, 18.852], [7.215, 5.437, 14.757], [3.696, 4.213, 15.168], [7.438, 0.658, 21.016], [0.436, 5.91, 21.014], [7.717, 3.248, 18.176], [7.694, 8.43, 18.181], [7.436, 2.031, 22.486], [0.438, 0.66, 21.017], [7.756, 9.276, 15.127], [7.439, 5.907, 21.014], [9.19, 7.316, 20.532], [5.686, 8.573, 22.113], [2.188, 10.044, 20.726], [9.611, 3.482, 10.474], [2.35, 1.153, 16.62], [0.704, 9.959, 16.549], [2.851, 4.904, 13.23], [10.352, 0.87, 12.337], [0.567, 5.164, 16.159], [6.204, 7.468, 14.84], [5.782, 0.957, 16.78], [6.507, 3.106, 12.628], [5.174, 2.596, 14.457], [2.364, 2.427, 14.78], [8.965, 5.741, 16.852]]}, "run_times": ["melt and quench of 2 cells with the learned potential PET-MAD, 64 runs (156 atoms): 2,113 to 5,849 s each on 4 vCPUs (AMD EPYC, Intel Xeon).", "r²SCAN relaxation, 127 runs (156 atoms): 108 to 734 s each on 16 vCPUs (AMD EPYC, Intel Xeon).", "HSE06 single point, 4 runs (156 atoms): 373 to 751 s each on 16 vCPUs (AMD EPYC, Intel Xeon)."]}